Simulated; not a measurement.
{"formula": "Li2Mg3Si2", "space_group": "R3m", "property": "effective masses", "method": {"name": "r²SCAN without spin–orbit coupling or phonons, as the bare bands' conductivity masses, averaged over each edge's carriers at 300 K", "program": "The DFT code and BoltzTraP2 26.3.1", "known_error": "In our tests against HSE06 with spin–orbit coupling, r²SCAN's mean masses were 8% off for the electrons of 12 semiconductors and 13% off for the holes of nine, which were mostly too light."}, "notes": ["A carrier's mass is the harmonic mean over directions.", "The distance to the next band is the least at one k-point, among the states within 0.1 eV of the edge.", "Coordinates of k are in the reciprocal axes of the conventional cell."], "caution": "The crystal's structure or ground state is in some doubt; see the notes after the results.", "structure": {"cell": {"a": 4.482, "c": 22.063}, "sites": [["Li", "3a", 0, 0, 0], ["Li", "3a", 0, 0, 0.3773], ["Mg", "3a", 0, 0, 0.1201], ["Mg", "3a", 0, 0, 0.6167], ["Mg", "3a", 0, 0, 0.8628], ["Si", "3a", 0, 0, 0.2456], ["Si", "3a", 0, 0, 0.7399]], "relaxed_in": "r²SCAN", "starting_structure": "a calculated one from the Materials Project"}, "values": {"electron_mass_mₑ": 0.32, "electron_masses_by_direction_mₑ": {"in the ab plane": 0.29, "along c": 0.38}, "electron_density_of_states_mass_mₑ": 0.72, "effective_density_of_conduction_states_at_300_K_per_cm3": 1.5e+19, "conduction_bottom_at": "zone-boundary point k = (0, 0.5, 1)", "distance_to_the_next_conduction_band_eV": 0.54, "hole_mass_mₑ": 0.37, "hole_masses_by_direction_mₑ": {"in the ab plane": 0.27, "along c": 1.1}, "hole_density_of_states_mass_mₑ": 1.6, "effective_density_of_valence_states_at_300_K_per_cm3": 5.3e+19, "valence_top_at": "Γ", "distance_to_the_next_valence_band_eV": 0.0}, "ground_state": {"method": "r²SCAN", "program": "dft", "energy_above_hull_meV_per_atom": 11, "magnetic_order": "none"}, "notes_on_the_results": {"notes": ["Two bands meet at the valence top, to within 5 meV.", "The remaining notes are on the crystal's structure and ground state.", "In r²SCAN, a gap as narrow as this crystal's is often half the real one, or less."]}, "run_times": {"this_property": ["r²SCAN single point with band energies, 2 runs (7 atoms, 196 k-points): 8 s (bands at 1 k-point) and 9 s (bands at 58 k-points) on 4 vCPUs (Intel Xeon).", "r²SCAN single point with band energies, 5 runs (7 atoms, 196 k-points): from 6 s (bands at 320 k-points) to 13 s (bands at 278 k-points) on 16 vCPUs (Intel Xeon), summing to 44 s.", "BoltzTraP2, band interpolation and Boltzmann transport (7 atoms, 4 bands, 807 irreducible k-points): 38 s on 4 vCPUs (AMD EPYC).", "Together these used 15 vCPU-minutes."]}}